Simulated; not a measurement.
{"formula": "Ba4LaZr3O12", "space_group": "Im-3m", "property": "orbital make-up of the electronic states", "method": {"name": "r²SCAN, with Löwdin's projections of the states", "program": "our DFT code", "known_error": "In our tests on 61 crystals, our DFT code and VASP agreed within 0.05 eV on a centre and 1 point on a share nine times in ten, but another choice of orbitals often changes a share by 10 to 60% of itself, and typically moves a centre by 0.1 eV, or by 0.3 for an early metal's d and 0.7 for a metal's p."}, "notes": ["Our DFT code projects the states on free atoms' orbitals, made orthogonal by Löwdin's method, and our own script averages over energy, so counts and shares are approximate.", "A shell's centre is the mean energy of the middle 80% of its filled states, over all its element's atoms, and its marks are the means around their 10% and 90% points. Its count includes its share of the bonds, so a formally empty shell has one too.", "What a shell has below the lowest energy that is counted, as in the 2s bands of N, O and F, is left out, so its count can be short.", "Energies are from the Fermi level, and states are counted down to −12 eV, or −17 for Ba 5p. A shell may have gaps between its marks, so its centre is a mean and needn't be a level. Weight in a distant band can pull a mark far out, and the centre too.", "Densities of states are of both spins, and are converged to about 5%, except beside narrow peaks and in dips. Those at the Fermi level are averaged over about 0.1 eV, so beside a steep edge they take in its tail.", "The rest of the states lies in shells that aren't named, such as most elements' outer s, or in no orbital, as between the atoms. Most metals' empty p shells aren't projected on, so their neighbours' counts and shares take in part of that weight.", "The empty d shell of Ba is projected on for the shares, and not for the counts.", "The d shells of Ba and La are wide enough to take in part of the neighbours' states, so their weight in the filled states and at the Fermi level can be too high.", "The f shell of La is empty in the free atom, so its count is mixed in from other states, and its weight in the filled states and at the Fermi level depends much on the projection.", "These states are calculated without spin–orbit coupling, which would split Ba 5p.", "The remaining notes are on the crystal's structure and ground state.", "Without a U, r²SCAN can turn an insulating oxide or halide with moments into a metal.", "r²SCAN can give a metal moments that are too large, or that the real one lacks, and can choose the wrong order."], "caution": "The crystal's structure or ground state is in some doubt; see the notes after the results.", "structure": {"cell": {"a": 8.61}, "sites": [["Ba", "8c", 0.25, 0.25, 0.25], ["La", "2a", 0, 0, 0], ["Zr", "6b", 0, 0.5, 0.5], ["O", "12d", 0.25, 0, 0.5], ["O", "12e", 0.2651, 0, 0]], "relaxed_in": "r²SCAN", "starting_structure": "a calculated one from the Alexandria database"}, "values": {"filled_shells": {"Ba 5p": {"electrons_per_atom": 5.9, "centre_eV": -11.08, "lower_mark_eV": -11.3, "upper_mark_eV": -10.8}, "La 5d": {"electrons_per_atom": 1.4, "centre_eV": -2.6, "lower_mark_eV": -5.8, "upper_mark_eV": -1.3}, "La 4f": {"electrons_per_atom": 0.3, "centre_eV": -1.42, "lower_mark_eV": -2.7, "upper_mark_eV": -0.4}, "Zr 4d": {"electrons_per_atom": 1.8, "centre_eV": -2.63, "lower_mark_eV": -3.5, "upper_mark_eV": -1.6}, "O 2p": {"electrons_per_atom": 5.0, "centre_eV": -1.63, "lower_mark_eV": -3.1, "upper_mark_eV": -0.4}}, "states_at_the_fermi_level_per_eV_per_atom": 0.23, "mean_states_per_eV_per_atom_in_ranges_from_the_fermi_level": {"−1.5 to 0 eV": 1.0, "−0.3 to 0 eV": 0.66, "0 to 0.3 eV": 0.17, "0 to 1.5 eV": 0.033}, "shares_at_the_fermi_level_percent": {"O 2p": 91, "La 4f": 1, "Ba 5d": 1, "the rest": 6}, "states_at_the_fermi_level_per_eV_per_atom_of_its_element": {"Ba 5d": 0.011, "La 5d": 0.015, "La 4f": 0.055, "Zr 4d": 0.006, "O 2p": 0.34}}, "ground_state": {"method": "r²SCAN", "program": "our DFT code", "energy_above_hull_meV_per_atom": 102, "magnetic_order": "ferromagnetic", "kind_of_order_is_decided_in_this_method": false}, "notes_on_the_results": {"notes": ["Within 1.5 eV of the Fermi level the density of states, per eV and atom and averaged over about 0.1 eV, is highest (1.33) at −0.75 eV. Within 1.5 eV of the Fermi level it is lowest (0.000) at the upper end of that range.", "The remaining notes are on the crystal's structure and ground state.", "The magnetic order is undecided, since a rougher run with opposed spins, which are slight within the atomic spheres, ended near or below parallel spins and wasn't followed up.", "The ground state's Fermi level lies about 0.2 eV below a gap of about 3.8 eV, with 1 hole between them for every 20 atoms. A functional without exact exchange, or a high symmetry, can spread out a carrier that the real crystal traps."]}, "run_times": {"this_property": ["Our DFT code, r²SCAN single point with density of states, 2 runs (20 atoms, 6×6×6 k-mesh, 11×11×11 k-mesh for the density of states, spin-polarised): 56 to 79 s each on 16 vCPUs (Intel Xeon).", "Of these, the runs added for the analysis of the shells (methods run: r²SCAN) used 15 vCPU-minutes.", "Of these, the runs added for the analysis of the Fermi level (methods run: r²SCAN) used 21 vCPU-minutes.", "A calculation may also rest on runs that weren't added for it."]}}